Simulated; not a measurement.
{"formula": "Ba3Ga2SnO8", "space_group": "P-3m1", "property": "spin–orbit splittings at the band edges", "method": {"name": "r²SCAN with spin–orbit coupling", "program": "dft", "known_error": "In our tests on 11 semiconductors with no atom heavier than tellurium, r²SCAN's split-off energies were typically 5% under the measured ones (in Carrier and Wei, arXiv:cond-mat/0403409), while its gaps are usually too narrow, and its spin splittings have had only one test against measurement (Sakano et al., arXiv:1205.3005)."}, "notes": ["The bands, and so the gap, were made self-consistent with spin–orbit coupling, with no atom moved.", "The crystal has an inversion, which with time reversal keeps every level twofold, so no band's spins are split.", "The remaining notes are on the crystal's structure and ground state.", "The gap in r²SCAN is typically 20 to 30% too narrow, by our tests."], "values": {"r²SCAN_gap_without_the_coupling_eV": 3.0, "r²SCAN_gap_with_the_coupling_eV": 3.0, "valence_top_at": "K", "conduction_bottom_at": "Γ", "valence_spin_splitting_meV": 0, "valence_spin_splitting_coefficient_α_eV_Å": 0, "conduction_spin_splitting_meV": 0, "conduction_spin_splitting_coefficient_α_eV_Å": 0}, "structure": {"cell": {"a": 5.79, "c": 7.445}, "sites": [["Ba", "1a", 0, 0, 0], ["Ba", "2d", "1/3", "2/3", 0.3334], ["Ga", "2d", "1/3", "2/3", 0.7732], ["Sn", "1b", 0, 0, 0.5], ["O", "2d", "1/3", "2/3", 0.0101], ["O", "6i", 0.1638, 0.8362, 0.6682]], "relaxed_in": "r²SCAN", "starting_structure": "a calculated one from the Alexandria database"}, "ground_state": {"method": "r²SCAN", "program": "dft", "energy_above_hull_meV_per_atom": 66, "magnetic_order": "none"}, "notes_on_the_results": {"notes": ["Without the coupling, neither edge is a threefold level that lies clear of the other bands, so no split-off energy is given."]}, "run_times": {"this_property": ["r²SCAN+SOC single point with band energies (14 atoms, 48 k-points, with a search for the band edges over many further k-points): 8 s on 16 vCPUs (AMD EPYC)."]}}